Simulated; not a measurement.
{"formula": "YRhSi", "space_group": "P4/nmm", "property": "relaxed structure and formation energy", "method": {"name": "r²SCAN", "program": "dft", "known_error": "On alloys and other crystals with few anions or none in our tests, it missed measured formation enthalpies by 0.05 eV per atom and volumes by 1.5% on average. Its competing phases and elements may have used any of our builds. Put on one zero, their energies agreed within 0.13 meV per atom in nine of ten, but about one magnetic run in fifty ended in another state."}, "notes": ["A learned potential took the relaxation's first steps, and DFT finished it. No distortion of lower symmetry was looked for, except any that an order of spins or orbitals brings, so the crystal may be unstable against one.", "The hull is built from a list of measured and predicted phases of these elements, in the same method. Most of those were relaxed by a learned potential and then loosely by DFT, which in a few left the potential's cell as it was.", "In our tests the cohesive energies of 22 transition metals missed by 0.4 eV per atom on average, and a compound carries its elements' errors in proportion.", "The states at the Fermi level are averaged over about 0.1 eV.", "The formation energy is relative to hcp Y (ferromagnetic in r²SCAN, unlike the real metal; the moments lower that metal by about 40 meV per Y atom), fcc Rh and diamond Si."], "caution": "Some of these results are doubtful; see the notes after them.", "structure": {"origin_choice": 2, "cell": {"a": 4.044, "c": 6.899}, "sites": [["Y", "2c", 0.25, 0.25, 0.3297], ["Rh", "2a", 0.75, 0.25, 0], ["Si", "2c", 0.25, 0.25, 0.8016]], "relaxed_in": "r²SCAN", "before_relaxation": {"source": "a calculated one from the Alexandria database", "space_group": "P4/nmm", "origin_choice": 2, "cell": {"a": 4.074, "c": 6.842}, "sites": [["Y", "2c", 0.25, 0.25, 0.3317], ["Rh", "2a", 0.75, 0.25, 0], ["Si", "2c", 0.25, 0.25, 0.796]]}}, "values": {"formation_energy_eV_per_atom": -1.068, "energy_above_hull_meV_per_atom": 43, "cohesive_energy_eV_per_atom": 5.81, "band_gap_eV": 0.0, "states_at_fermi_level_per_eV_per_atom": 0.42, "unenhanced_sommerfeld_coefficient_mJ_per_K2_per_mol_of_atoms": 0.99, "density_g_per_cm3": 6.47, "volume_Å3_per_atom": 18.8, "magnetic_order": "ferromagnetic", "kind_of_order_is_decided_in_this_method": false, "net_moment_μB_per_formula_unit": 0.31, "dimensions_of_bonding": 3, "is_polar": false, "nearest_neighbours_Å": {"Rh–Si": 2.44, "Y–Si": 3.0}, "neighbours": {"Y": "6 Si (4 at 3.00, 1 at 3.26 and 1 at 3.64 Å), 4 Rh at 3.04 Å and 4 Y at 3.70 Å", "Rh": "4 Si at 2.44 Å, 4 Rh at 2.86 Å and 4 Y at 3.04 Å", "Si": "4 Rh at 2.44 Å and 5 Y (4 at 3.00 and 1 at 3.26 Å) [1 more Y at 3.64 Å]"}, "shortest_distances_of_other_pairs_Å": {"Si–Si": 3.96}, "lowest_mixture_of_other_formulas": [{"formula": "Y4Rh4Si3", "space_group": "C2/c", "share_of_atoms": 0.524, "formation_energy_eV_per_atom": -1.093, "structure_is_by_analogy": true}, {"formula": "Y2RhSi2", "space_group": "C2/m", "share_of_atoms": 0.238, "formation_energy_eV_per_atom": -1.035, "structure_is_from": "the Materials Project"}, {"formula": "YRh2Si2", "space_group": "I4/mmm", "share_of_atoms": 0.238, "formation_energy_eV_per_atom": -1.194, "structure_is_from": "the Materials Project"}], "energy_above_that_mixture_meV_per_atom": 36}, "notes_on_the_results": {"notes": ["The crystal lies 43 meV per atom above another structure of this formula, one from the Materials Project in space group Pnma. That structure has a formation energy of −1.111 eV per atom and 18.0 Å³ per atom, and is listed with 12 atoms in its primitive cell. On its own mesh of k-points, that structure's gap is zero in r²SCAN. The Materials Project or the COD lists a sample in that space group.", "The magnetic order is undecided, since a rougher run with opposed spins, which are slight within the atomic spheres, ended near or below parallel spins and wasn't followed up. DFT often gives a metal weak moments that the real one lacks, so this one's may not be real."]}, "run_times": {"relaxation_and_ground_state": ["The learned potential PET-MAD, first guess at the structure, which DFT may not use (6 atoms): 12 s on 4 vCPUs (AMD EPYC).", "r²SCAN single point, 11 runs: from 5 s (6 atoms, 294 k-points, light settings) to 58 s (12 atoms, 147 k-points, spin-polarised, light settings) on 4 vCPUs (Intel Xeon), summing to 4.3 min.", "r²SCAN single point (12 atoms, 144 k-points, spin-polarised, light settings): 20 s on 16 vCPUs (Intel Xeon).", "r²SCAN relaxation, 2 runs (6 atoms, spin-polarised): 11 s (384 k-points, 6 steps) and 18 s (720 k-points, 4 steps) on 16 vCPUs (Intel Xeon).", "r²SCAN relaxation (6 atoms, 384 k-points, 6 steps): 12 s on 4 vCPUs (Intel Xeon).", "r²SCAN single point with band energies (6 atoms, 720 k-points, bands at 193 k-points, spin-polarised): 12 s on 16 vCPUs (Intel Xeon).", "Together these used 35 vCPU-minutes."]}}